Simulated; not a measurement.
{"formula": "FeCuGe4", "space_group": "I4/mcm", "property": "orbital make-up of the electronic states", "method": {"name": "r²SCAN, with Löwdin's projections of the states", "program": "our DFT code", "known_error": "In our tests on 61 crystals, our DFT code and VASP agreed within 0.05 eV on a centre and 1 point on a share nine times in ten, but another choice of orbitals often changes a share by 10 to 60% of itself, and typically moves a centre by 0.1 eV, or by 0.3 for an early metal's d and 0.7 for a metal's p."}, "notes": ["Our DFT code projects the states on free atoms' orbitals, made orthogonal by Löwdin's method, and our own script averages over energy, so counts and shares are approximate.", "A shell's centre is the mean energy of the middle 80% of its filled states, over all its element's atoms, and its marks are the means around their 10% and 90% points. Its count includes its share of the bonds, so a formally empty shell has one too.", "Energies are from the Fermi level, and states are counted down to −12 eV, or −17 for Ge 4s and Ge 4p. A shell may have gaps between its marks, so its centre is a mean and needn't be a level. Weight in a distant band can pull a mark far out, and the centre too.", "Densities of states are of both spins, and are converged to about 5%, except beside narrow peaks and in dips. Those at the Fermi level are averaged over about 0.1 eV, so beside a steep edge they take in its tail.", "The rest of the states lies in shells that aren't named, such as most elements' outer s, or in no orbital, as between the atoms. Most metals' empty p shells aren't projected on, so their neighbours' counts and shares take in part of that weight.", "The remaining notes are on the crystal's structure and ground state.", "r²SCAN puts the magnetic metals Cr, Fe and Co too low in energy beside many of their compounds, so one that has been made can seem unstable, most of all where that element is among its competing phases.", "r²SCAN can give a metal moments that are too large, or that the real one lacks, and can choose the wrong order."], "structure": {"cell": {"a": 5.931, "c": 10.124}, "sites": [["Fe", "4a", 0, 0, 0.25], ["Cu", "4c", 0, 0, 0], ["Ge", "16l", 0.1543, 0.6543, 0.1385]], "relaxed_in": "r²SCAN", "starting_structure": "a calculated one from the Alexandria database"}, "values": {"filled_shells": {"Fe 3d": {"electrons_per_atom": 7.0, "centre_eV": -2.05, "lower_mark_eV": -4.4, "upper_mark_eV": -0.7}, "Cu 3d": {"electrons_per_atom": 9.7, "centre_eV": -3.57, "lower_mark_eV": -4.7, "upper_mark_eV": -2.2}, "Ge 4s": {"electrons_per_atom": 1.5, "centre_eV": -8.45, "lower_mark_eV": -12.4, "upper_mark_eV": -2.8}, "Ge 4p": {"electrons_per_atom": 2.7, "centre_eV": -4.23, "lower_mark_eV": -10.0, "upper_mark_eV": -0.9}}, "states_at_the_fermi_level_per_eV_per_atom": 0.38, "mean_states_per_eV_per_atom_in_ranges_from_the_fermi_level": {"−1.5 to 0 eV": 0.58, "−0.3 to 0 eV": 0.36, "0 to 0.3 eV": 0.39, "0 to 1.5 eV": 0.36}, "shares_at_the_fermi_level_percent": {"Fe 3d": 44, "Ge 4p": 32, "Ge 4s": 9, "Cu 3d": 8, "the rest": 7}, "states_at_the_fermi_level_per_eV_per_atom_of_its_element": {"Fe 3d": 1.0, "Cu 3d": 0.18, "Ge 4s": 0.052, "Ge 4p": 0.18}}, "ground_state": {"method": "r²SCAN", "program": "our DFT code", "energy_above_hull_meV_per_atom": 195, "magnetic_order": "antiferromagnetic"}, "notes_on_the_results": {"notes": ["Within 1.5 eV of the Fermi level the density of states, per eV and atom and averaged over about 0.1 eV, is highest (0.90) at −0.85 eV. Within 1.5 eV of the Fermi level it is lowest (0.18) at +0.45 eV."]}, "run_times": {"this_property": ["Our DFT code, r²SCAN single point with density of states (24 atoms, 144 k-points, 847-point k-mesh for the density of states, spin-polarised): 2.6 min on 16 vCPUs (Intel Xeon)."]}}